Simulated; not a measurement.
{"formula": "Cu2GeSe3", "space_group": "Cmc2_1", "property": "elastic stiffness", "method": {"name": "r²SCAN, from the stresses under strains of about 1% with the atoms relaxed, at 0 K", "program": "dft", "known_error": "In our tests of r²SCAN on semiconductors and insulators without moments, the bulk modulus was typically 6% from the measured one (167 crystals), and the shear modulus 4%, mostly too high (57). The strained cells have tetrahedra with Blöchl's correction."}, "notes": ["The constants are the independent ones, in Voigt's notation, with x along a and y in the plane of a and b.", "The first three moduli are a polycrystal's, as Hill's means of Reuss's and Voigt's bounds, and they give the sound speeds and the Debye temperature. The hydrostatic bulk modulus is a single crystal's, in the limit of zero pressure. The minimum conductivity is Cahill's estimate of what vibrations alone would carry in the same solid fully disordered, at high temperature, and isn't the crystal's.", "An elastically stable crystal can still have unstable vibrations.", "The remaining notes are on the crystal's structure and ground state.", "r²SCAN puts Cu's and Ag's filled d levels too high, so such a compound's gap is typically 0.6 to 1.1 eV too narrow, and can close."], "structure": {"cell": {"a": 11.727, "b": 6.79, "c": 6.499}, "sites": [["Cu", "8b", 0.1657, 0.1648, 0], ["Ge", "4a", 0, 0.3266, 0.4778], ["Se", "4a", 0, 0.328, 0.8629], ["Se", "8b", 0.1687, 0.167, 0.3691]], "relaxed_in": "r²SCAN", "starting_structure": "a calculated one from the Open Quantum Materials Database"}, "values": {"bulk_modulus_GPa": 67.0, "shear_modulus_GPa": 29.4, "young_modulus_GPa": 77.0, "poisson_ratio": 0.31, "elastically_stable": true, "elastic_constants_GPa": {"C11": 114, "C12": 49.3, "C13": 37.1, "C22": 110, "C23": 38.1, "C33": 130, "C44": 21.0, "C55": 25.3, "C66": 29.1}, "density_g_per_cm3": 5.6, "hydrostatic_bulk_modulus_GPa": 67.0, "bulk_modulus_bounds_GPa": [67.0, 67.0], "shear_modulus_bounds_GPa": [28.5, 30.4], "universal_anisotropy_index": 0.33, "bulk_over_shear_modulus": 2.28, "young_moduli_along_x_y_z_GPa": [88.2, 84.6, 113], "linear_compressibilities_along_x_y_z_per_TPa": [4.99, 5.21, 4.73], "longitudinal_sound_speed_km_per_s": 4.35, "transverse_sound_speed_km_per_s": 2.29, "mean_sound_speed_km_per_s": 2.56, "debye_temperature_K": 274, "minimum_lattice_thermal_conductivity_W_per_m_K": 0.64}, "measured": ["Measured on Cu2GeSe3 (Imm2): Debye temperature 170 K.", "Measured on Cu2GeSe3 (tetragonal): Debye temperature 168 K (300 K).", "Measured on Cu2GeSe3 (tetragonal): density 5.63 g/cm³ (X-ray density, X-ray diffraction).", "Measured on Cu2GeSe3 (tetragonal): density 5.57 g/cm³ (300 K).", "Measured on Cu2GeSe3 (Imm2): density 5.57 g/cm³.", "Measured on Cu2GeSe3 (high-temperature cubic, F-43m): longitudinal speed of sound 4.02 km/s (polycrystal, ultrasonic).", "Measured on Cu2GeSe3 (Imm2): transverse speed of sound 2.41 km/s (298 K, ultrasonic)."], "ground_state": {"method": "r²SCAN", "program": "dft", "energy_above_hull_meV_per_atom": 23, "magnetic_order": "none"}, "notes_on_the_results": {"notes": ["The remaining notes are on the crystal's structure and ground state.", "Another structure of this formula, a measured one (COD 2108771) in space group Cc, lies 11 meV per atom below the crystal."]}, "run_times": {"this_property": ["r²SCAN relaxation in a fixed cell for the elastic constants, 6 runs (12 atoms, 1,100 k-points): from 76 s to 2.9 min (both of those: 6 steps) on 16 vCPUs (Intel Xeon), summing to 12 min."]}}